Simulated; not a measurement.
{"subject": "A step of wet etching: the Ge–Ge bond of Ge(GeH₃)₃–GeH₃, attacked in water by OH⁻, with 3 further water molecules", "context": "The cluster is a free molecule that stands for one site of germanium, with no lattice to hold it. The etchant is met in TMAH, KOH and ammonia baths. Clusters and etchants are crossed systematically, so this needn't be a workable etch, and one step's rate isn't a film's etch rate.", "cluster_smiles": "[GeH3][Ge:1]([GeH3])([GeH3])[GeH3:2]", "etchant_smiles": "[OH-:3]", "numbered_atoms": "1 is the centre, 2 leaves it, and 3 or an atom like it attacks. Protons on N, O, S and halogens are free to move, so the names are of the starting forms.", "total_charge": -1, "method": {"search": "A learned potential (OrbMol-v2), with a correction for the solvent that we fitted to DFT, searched at random for the complexes, intermediates and saddles, with protons passing directly or by way of the other molecules. It kept only paths on which the named etchant breaks the named bond, though a water may bind the centre too, and which leave the cluster's other bonds whole. So an attack by another of the molecules, on another bond or on a capping group may be faster. Most of that search ran on a quicker network that we taught to copy the potential, which then refined the lowest. All structures are closed shells, so no path by way of radicals, or of the solid's own electrons and holes, was searched.", "structures_and_vibrations": "B3LYP-D4 in PySCF, in a C-PCM continuum of water with SMD's radii (but at least 2 Å for metals), then converged the lowest candidates, followed each saddle downhill to both its ends by relaxations in short steps, and gave the vibrations, by differences of its forces. Its basis is def2-SVP on H to F, and def2-TZVP on heavier atoms without the main groups' f functions, with diffuse functions on N, chalcogens and halogens. Every structure, vibration and energy here is from DFT or beyond. ", "energies": "Final energies are single points by PySCF, in the def2-TZVPD basis with density fitting, in SMD's continuum of water at 25 °C, with SMD18's radii for Br and I and at least 2 Å for each metal. Elements past Kr have def2's scalar-relativistic core potentials, and there is no other relativity, no spin–orbit coupling and no counterpoise correction. The second continuum is C-PCM, with 1.2 times the van der Waals radii (1.32 Å for H, and at least 2.4 Å for metals) and no surface tensions. The values in a vacuum are on the same structures. There most ions with two or more negative charges don't bind their last electrons, which only the basis holds in.", "charges_and_bond_orders": "Charges, Wiberg's bond orders (both in intrinsic atomic orbitals) and frontier levels are ωB97M-V's in SMD. Atoms are numbered by their lines in that point's own structure, and angles are in degrees.", "free_energies": "A free energy adds to each method's energy the zero-point and thermal terms of a rigid rotor and harmonic oscillator, with Grimme's free-rotor entropy for soft modes, at 1 mol/L. Each state is the lowest arrangement that was found for it, with no symmetry number or entropy of conformers, so values are for one bond. Changes of conformer and of hydrogen bonds, the moves of protons away from an intermediate's centre or within the reactants' and products' complexes, and a metal's uptake of water are all taken to be fast.", "barriers_and_rates": "The barrier is the largest rise in free energy along the path, from the separate reactants, their complex, or any intermediate that is reached before that rise's top. B3LYP-D4, with estimated thermal terms, judges which minima off the path are so reached. But where such a minimum seemed deep enough to raise the barrier, and its way in lay within about 30 kJ/mol of that top, ωB97M-V at 25 °C settles it for all methods. Every method's barrier is along the path that is lowest by ωB97M-V, which needn't be its own lowest. Rates are Eyring's, with no tunnelling or recrossing. The continuum is that of pure water at 25 °C at every temperature, which is a rough stand-in for a hot or concentrated bath, and its own entropy is counted in the energy. Bringing molecules together costs a gas's entropy here, so a barrier from the separate reactants probably grows too fast with temperature, by roughly 15 kJ/mol in 100 K, and these rates give no reliable activation energy."}, "known_errors": "These calculations missed their check against measurements, in every method. On 31 measured rates of molecules in water, ωB97M-V's barriers are 13 kJ/mol (17%) off on average, which is over a hundredfold in rate. It orders 49 of 53 clearly different pairs of molecules' rates rightly, but its differences are about as far off as the measured ones are large. Against 19 etch rates of Si, Ge and their compounds, each taken as one site's barrier, it's 27 kJ/mol (30%) off, and orders only 16 of 21 clear pairs rightly, so it doesn't predict selectivities. Its 22 activation energies are 30 kJ/mol (51%) too low on average. No molecule tested an oxidation, fluoride's attack on Si, or any bond of Si or Ge but Si–O, and nothing tested HfO₂, ZrO₂, a low-k film or any III–V compound but AlN. For bonds of Ge, ωB97M-V rightly makes SiGe slower than Si in TMAH, but with a barrier 40 kJ/mol (46%) too high. That of Ge in H₂O₂ is 57 (83%) too high, which wrongly makes it slower than Si there, though it really etches far faster. Water's own path also runs in such a bath, so a barrier above water's doesn't mean that this etchant slows the step. In our own tests, three new searches in place of the one, with an earlier and less thorough way of following them up, moved 102 barriers by 4 kJ/mol (6%) on average, 13 of them by over 10, and by at most 26. Converging and vibrating the structures again in a triple-zeta basis on every atom moved 21 smaller cases' barriers by 1.2 kJ/mol (1.4%) on average, and by at most 4. The forces leave out the grid's response. Adding it, on a finer grid, moved 34 structures' free energies by 0.3 kJ/mol on average (0.4% of a typical barrier), and by at most 3.", "separate_reactants": {"about": "The zero of every level is the cluster alone at 1 mol/L, and the etchant together with its waters at 1 mol/L, each in the continuum.", "cluster": {"centre": "Ge2", "centre's_charge": -0.1, "centre's_neighbours": [{"atoms": "Ge2–Ge5", "group": "GeH₃, which leaves", "length_ang": 2.438, "bond_order": 0.98, "charge": 0.29}, {"atoms": "Ge2–Ge1", "group": "GeH₃", "length_ang": 2.438, "bond_order": 0.98, "charge": 0.29, "angle_from_the_leaving_atom": 110}, {"atoms": "Ge2–Ge3", "group": "GeH₃", "length_ang": 2.438, "bond_order": 0.98, "charge": 0.29, "angle_from_the_leaving_atom": 110}, {"atoms": "Ge2–Ge4", "group": "GeH₃", "length_ang": 2.438, "bond_order": 0.98, "charge": 0.29, "angle_from_the_leaving_atom": 109}], "highest_filled_eV": -9.221, "lowest_empty_eV": 1.117}, "etchant_with_its_waters": {"molecules": "OH⁻ + 3 H₂O", "highest_filled_eV": -9.85}}, "mechanism": "direct: no adduct of the new group was found to lie on the path", "lowest_path_found": [{"point": "the reactants' complex", "molecules": "Ge₅H₁₂ + OH⁻ + 3 H₂O", "free_energy_at_25_C_kJ_per_mol": {"ωB97M-V": 28.0, "PBE0-D3(BJ)": 29.3, "r²SCAN-D4": 27.8, "LC-ωPBE-D3(BJ)": 28.3, "ωB97M-V in C-PCM": 43.9}, "energy_without_thermal_terms_by_ωB97M-V_kJ_per_mol": -29.1, "centre": "Ge2", "centre's_charge": -0.1, "centre's_neighbours": [{"atoms": "Ge2–Ge5", "group": "GeH₃, which leaves", "length_ang": 2.438, "bond_order": 0.98, "charge": 0.29}, {"atoms": "Ge2–Ge1", "group": "GeH₃", "length_ang": 2.441, "bond_order": 0.98, "charge": 0.28, "angle_from_the_leaving_atom": 110}, {"atoms": "Ge2–Ge3", "group": "GeH₃", "length_ang": 2.44, "bond_order": 0.98, "charge": 0.28, "angle_from_the_leaving_atom": 110}, {"atoms": "Ge2–Ge4", "group": "GeH₃", "length_ang": 2.441, "bond_order": 0.98, "charge": 0.29, "angle_from_the_leaving_atom": 108}]}, {"point": "saddle 1", "what": "Between the two ends of its descents, Ge2–O7 forms, Ge2–Ge5 breaks and H23 moves from O7 to O6.", "unstable_mode_per_cm": "62i", "that_mode_mostly_changes": ["Ge2–Ge5", "Ge2–O7"], "free_energy_at_25_C_kJ_per_mol": {"ωB97M-V": 95.4, "PBE0-D3(BJ)": 98.1, "r²SCAN-D4": 91.1, "LC-ωPBE-D3(BJ)": 112.3, "ωB97M-V in C-PCM": 84.3}, "energy_without_thermal_terms_by_ωB97M-V_kJ_per_mol": 33.8, "centre": "Ge2", "centre's_charge": 0.23, "centre's_neighbours": [{"atoms": "Ge2–Ge5", "group": "GeH₃, which leaves", "length_ang": 2.762, "bond_order": 0.59, "charge": -0.1}, {"atoms": "Ge2–Ge1", "group": "GeH₃", "length_ang": 2.441, "bond_order": 0.96, "charge": 0.25, "angle_from_the_leaving_atom": 88}, {"atoms": "Ge2–Ge3", "group": "GeH₃", "length_ang": 2.437, "bond_order": 0.96, "charge": 0.27, "angle_from_the_leaving_atom": 88}, {"atoms": "Ge2–Ge4", "group": "GeH₃", "length_ang": 2.439, "bond_order": 0.96, "charge": 0.27, "angle_from_the_leaving_atom": 88}, {"atoms": "Ge2–O7", "group": "OH", "length_ang": 2.106, "bond_order": 0.36, "charge": -0.94, "hydrogen_bonds_accepted": 1, "angle_from_the_leaving_atom": 177}], "other_changing_bonds": [{"atoms": "O6–H23", "length_ang": 1.025, "bond_order": 0.67}, {"atoms": "O7–H23", "length_ang": 1.559, "bond_order": 0.2}]}, {"point": "intermediate 1", "what": "an intermediate with the bond broken and a new group on the centre", "molecules": "Ge₄H₁₀O + GeH₃⁻ + 3 H₂O", "free_energy_at_25_C_kJ_per_mol": {"ωB97M-V": 92.8, "PBE0-D3(BJ)": 100.4, "r²SCAN-D4": 95.7, "LC-ωPBE-D3(BJ)": 114.2, "ωB97M-V in C-PCM": 92.2}, "energy_without_thermal_terms_by_ωB97M-V_kJ_per_mol": 28.2, "centre": "Ge2", "centre's_charge": 0.42, "centre's_neighbours": [{"atoms": "Ge2–Ge5", "group": "GeH₃, which leaves", "length_ang": 4.152, "bond_order": 0, "charge": -0.4}, {"atoms": "Ge2–Ge1", "group": "GeH₃", "length_ang": 2.445, "bond_order": 0.96, "charge": 0.26, "angle_from_the_leaving_atom": 88}, {"atoms": "Ge2–Ge3", "group": "GeH₃", "length_ang": 2.445, "bond_order": 0.96, "charge": 0.27, "angle_from_the_leaving_atom": 72}, {"atoms": "Ge2–Ge4", "group": "GeH₃", "length_ang": 2.44, "bond_order": 0.97, "charge": 0.28, "angle_from_the_leaving_atom": 153}, {"atoms": "Ge2–O6", "group": "OH", "length_ang": 1.857, "bond_order": 0.71, "charge": -0.81, "hydrogen_bonds_accepted": 2, "angle_from_the_leaving_atom": 52}]}, {"point": "saddle 2", "what": "Between the two ends of its descents, H22 moves from O6 to Ge5.", "unstable_mode_per_cm": "1312i", "that_mode_mostly_changes": ["O6–H22", "Ge5–H22"], "free_energy_at_25_C_kJ_per_mol": {"ωB97M-V": 121.6, "PBE0-D3(BJ)": 118.8, "r²SCAN-D4": 105.0, "LC-ωPBE-D3(BJ)": 132.0, "ωB97M-V in C-PCM": 115.1}, "energy_without_thermal_terms_by_ωB97M-V_kJ_per_mol": 69.3, "centre": "Ge2", "centre's_charge": 0.45, "centre's_neighbours": [{"atoms": "Ge2–Ge5", "group": "GeH₄, which leaves", "length_ang": 4.148, "bond_order": 0, "charge": -0.04}, {"atoms": "Ge2–Ge1", "group": "GeH₃", "length_ang": 2.446, "bond_order": 0.95, "charge": 0.24, "angle_from_the_leaving_atom": 140}, {"atoms": "Ge2–Ge3", "group": "GeH₃", "length_ang": 2.449, "bond_order": 0.94, "charge": 0.24, "angle_from_the_leaving_atom": 106}, {"atoms": "Ge2–Ge4", "group": "GeH₃", "length_ang": 2.45, "bond_order": 0.95, "charge": 0.23, "angle_from_the_leaving_atom": 70}, {"atoms": "Ge2–O6", "group": "O", "length_ang": 1.809, "bond_order": 0.81, "charge": -0.89, "hydrogen_bonds_accepted": 3, "angle_from_the_leaving_atom": 44}], "other_changing_bonds": [{"atoms": "Ge5–H22", "length_ang": 1.766, "bond_order": 0.64}, {"atoms": "O6–H22", "length_ang": 1.334, "bond_order": 0.31}]}, {"point": "the products' complex", "molecules": "Ge₄H₉O⁻ + GeH₄ + 3 H₂O", "free_energy_at_25_C_kJ_per_mol": {"ωB97M-V": 45.6, "PBE0-D3(BJ)": 55.8, "r²SCAN-D4": 43.2, "LC-ωPBE-D3(BJ)": 49.8, "ωB97M-V in C-PCM": 50.6}, "energy_without_thermal_terms_by_ωB97M-V_kJ_per_mol": 0.3, "centre": "Ge2", "centre's_charge": 0.48, "centre's_neighbours": [{"atoms": "Ge2–Ge5", "group": "GeH₄, which leaves", "length_ang": 4.765, "bond_order": 0, "charge": 0.39}, {"atoms": "Ge2–Ge1", "group": "GeH₃", "length_ang": 2.454, "bond_order": 0.94, "charge": 0.22}, {"atoms": "Ge2–Ge3", "group": "GeH₃", "length_ang": 2.454, "bond_order": 0.94, "charge": 0.22}, {"atoms": "Ge2–Ge4", "group": "GeH₃", "length_ang": 2.456, "bond_order": 0.94, "charge": 0.21}, {"atoms": "Ge2–O6", "group": "O", "length_ang": 1.783, "bond_order": 0.88, "charge": -0.95, "hydrogen_bonds_accepted": 3}], "imaginary_modes_counted_as_real_per_cm": ["62i", "20i"]}], "barrier": {"at_25_C_kJ_per_mol": {"ωB97M-V": 121.6, "PBE0-D3(BJ)": 118.8, "r²SCAN-D4": 105.0, "LC-ωPBE-D3(BJ)": 132.0, "ωB97M-V in C-PCM": 115.1}, "range_over_the_methods_kJ_per_mol": 27.0, "that_range_as_percent_of_ωB97M-V's_barrier": 22, "by_ωB97M-V_it_runs": "from the separate reactants to saddle 2", "its_parts_by_ωB97M-V_kJ_per_mol": {"energy_in_a_vacuum": -5.1, "the_continuum": 74.3, "zero_point_energy": -3.1, "thermal_enthalpy": -1.6, "minus_T_times_entropy": 57.0}, "the_same_rise_by_the_structures'_B3LYP-D4_kJ_per_mol": 121.0}, "rates": [{"celsius": 25, "barrier_by_ωB97M-V_kJ_per_mol": 121.6, "log10_of_the_rate_per_second_with_1_mol_per_L_of_etchant": {"ωB97M-V": -8.5, "PBE0-D3(BJ)": -8.0, "r²SCAN-D4": -5.6, "LC-ωPBE-D3(BJ)": -10.3, "ωB97M-V in C-PCM": -7.4}, "log10_of_the_dilute_rate_constant_from_the_separate_reactants_by_ωB97M-V_L_per_mol_s": -8.5}, {"celsius": 80, "barrier_by_ωB97M-V_kJ_per_mol": 131.7, "log10_of_the_rate_per_second_with_1_mol_per_L_of_etchant": {"ωB97M-V": -6.6, "PBE0-D3(BJ)": -6.2, "r²SCAN-D4": -4.2, "LC-ωPBE-D3(BJ)": -8.2, "ωB97M-V in C-PCM": -5.7}}], "net_reaction": {"about": "That bond's reaction with the neutral reagent, between separate molecules in the continuum with no explicit water, each at 1 mol/L but for water, which is pure. Against eight measured equilibria, ωB97M-V's net reactions are 28 kJ/mol (109%) too favourable for the four in which HF replaces a borate's OH, and 6 (47%) off on average for the rest.", "smiles": "O + [GeH3][Ge]([GeH3])([GeH3])[GeH3] >> [GeH4] + [OH][Ge]([GeH3])([GeH3])[GeH3]", "free_energy_at_25_C_kJ_per_mol": {"ωB97M-V": 22.0, "PBE0-D3(BJ)": 34.6, "r²SCAN-D4": 22.4, "LC-ωPBE-D3(BJ)": 29.0, "ωB97M-V in C-PCM": 23.1}, "energy_without_thermal_terms_by_ωB97M-V_kJ_per_mol": 44.4}, "starts_in_the_search": 8957, "series": ["Ge–GeH₃, with H or GeH₃ on the centre, in which what changes is the number of GeH₃ groups on the centre", "Ge–GeH₃, with OH or GeH₃ on the centre, in which what changes is the number of GeH₃ groups on the centre", "Ge–GeH₃, with F or GeH₃ on the centre, in which what changes is the number of GeH₃ groups on the centre", "Ge–GeH₃, with GeH₃ or OGeH₃ on the centre, in which what changes is the number of OGeH₃ groups on the centre", "Ge(GeH₃)₃–GeH₃ with each etchant"], "structures_ang": {"the separate cluster": ["Ge 1.900 -1.438 0.512", "Ge -0.003 -0.001 0.003", "Ge -2.070 -1.262 0.287", "Ge 0.167 0.778 -2.301", "Ge 0.001 1.920 1.503", "H 1.839 -1.941 1.971", "H 1.923 -2.671 -0.418", "H 3.230 -0.673 0.327", "H -2.196 -1.788 1.734", "H -2.112 -2.474 -0.669", "H -3.300 -0.376 -0.009", "H 0.114 -0.409 -3.287", "H -0.993 1.739 -2.645", "H 1.496 1.531 -2.528", "H 1.305 2.733 1.352", "H -1.187 2.859 1.193", "H -0.115 1.471 2.976"], "the reactants' complex": ["Ge 1.420 -0.224 1.610", "Ge 0.190 -1.630 0.039", "Ge -0.272 -0.525 -2.087", "Ge 1.564 -3.594 -0.426", "Ge -1.896 -2.379 1.055", "O 0.254 2.760 -0.335", "O 1.132 3.750 1.915", "O -0.957 3.388 -2.561", "O -1.937 1.796 0.742", "H 0.493 0.728 2.392", "H 2.487 0.619 0.882", "H 2.145 -1.125 2.636", "H -0.506 -1.596 -3.177", "H 0.922 0.347 -2.529", "H -1.529 0.364 -2.022", "H 2.906 -3.192 -1.078", "H 1.881 -4.367 0.873", "H 0.840 -4.559 -1.391", "H -1.624 -3.158 2.361", "H -2.807 -1.180 1.398", "H -2.673 -3.308 0.096", "H 0.875 2.054 -0.566", "H 0.802 3.363 1.034", "H 1.087 3.005 2.532", "H -0.473 3.141 -1.700", "H -1.411 2.573 -2.819", "H -1.844 0.834 0.803", "H -1.071 2.116 0.323"], "saddle 1": ["Ge 0.323 0.833 1.731", "Ge -0.386 0.693 -0.601", "Ge 1.213 1.173 -2.377", "Ge -2.746 0.314 -1.083", "Ge -0.935 3.398 -0.482", "O 2.507 -1.763 -0.026", "O 0.075 -1.352 -0.793", "O -1.084 -2.861 1.538", "O 1.603 -3.434 1.931", "H -0.827 1.392 2.602", "H 0.764 -0.511 2.356", "H 1.510 1.817 1.865", "H 1.849 -0.086 -3.014", "H 0.534 1.979 -3.508", "H 2.362 2.049 -1.826", "H -3.124 0.928 -2.451", "H -3.136 -1.184 -1.121", "H -3.634 1.001 -0.018", "H -1.641 4.042 -1.738", "H -1.889 3.908 0.665", "H 0.274 4.397 -0.304", "H 2.808 -0.939 0.385", "H 1.556 -1.564 -0.353", "H -0.423 -1.846 -0.117", "H -1.259 -2.094 2.105", "H -0.143 -3.094 1.724", "H 1.841 -4.339 1.679", "H 2.009 -2.855 1.233"], "intermediate 1": ["Ge -1.588 1.577 -1.650", "Ge -1.025 0.138 0.245", "Ge -2.542 -1.761 0.508", "Ge -0.725 1.417 2.302", "Ge 0.050 -2.790 -2.496", "O 0.665 -0.545 -0.108", "O 2.268 1.529 -0.816", "O 3.184 1.866 1.755", "O 2.434 -0.880 1.992", "H -1.666 0.761 -2.956", "H -2.951 2.262 -1.416", "H -0.516 2.676 -1.823", "H -1.845 -2.890 1.294", "H -2.998 -2.312 -0.857", "H -3.792 -1.314 1.296", "H -0.162 0.538 3.435", "H -2.097 1.971 2.741", "H 0.227 2.609 2.076", "H -1.109 -2.343 -3.506", "H 0.995 -3.397 -3.639", "H -0.633 -4.192 -2.132", "H 0.594 -1.245 -0.824", "H 1.656 2.206 -1.144", "H 1.688 0.746 -0.623", "H 2.495 2.341 2.244", "H 2.854 1.847 0.822", "H 2.761 0.044 2.021", "H 1.777 -0.858 1.259"], "saddle 2": ["Ge -0.798 -2.515 -1.170", "Ge 0.630 -0.599 -0.647", "Ge 2.612 -1.312 0.602", "Ge 1.297 0.567 -2.696", "Ge 0.359 3.508 -0.124", "O -0.325 0.530 0.396", "O -2.941 0.197 0.192", "O -2.795 -1.235 2.614", "O -0.199 -0.191 2.940", "H -0.058 -3.523 -2.080", "H -2.083 -2.067 -1.904", "H -1.223 -3.256 0.116", "H 3.467 -2.303 -0.220", "H 2.219 -2.012 1.924", "H 3.504 -0.102 0.962", "H 2.314 1.696 -2.418", "H 1.960 -0.431 -3.673", "H 0.079 1.190 -3.412", "H -0.324 4.599 0.777", "H 1.872 3.903 0.021", "H 0.042 4.061 -1.559", "H -0.035 1.813 0.179", "H -3.088 -0.358 -0.588", "H -1.944 0.339 0.221", "H -1.880 -0.948 2.831", "H -2.961 -0.795 1.750", "H -0.207 0.100 1.976", "H 0.504 -0.856 2.987"], "the products' complex": ["Ge -0.535 -0.588 2.376", "Ge 0.851 0.422 0.620", "Ge 2.437 -1.235 -0.250", "Ge 2.133 2.262 1.624", "Ge -2.139 -2.900 -1.028", "O -0.171 1.066 -0.692", "O 0.163 -0.031 -3.034", "O 0.074 3.634 -1.118", "O -2.734 1.004 -0.197", "H -1.453 -1.709 1.841", "H 0.359 -1.208 3.476", "H -1.440 0.463 3.061", "H 3.313 -0.635 -1.375", "H 1.742 -2.490 -0.823", "H 3.390 -1.706 0.874", "H 1.204 3.417 2.068", "H 3.163 2.857 0.636", "H 2.913 1.790 2.874", "H -2.450 -3.440 -2.437", "H -3.342 -2.083 -0.525", "H -1.893 -4.081 -0.072", "H 0.040 0.380 -2.115", "H -0.179 -0.931 -2.939", "H -0.892 -2.010 -1.078", "H -0.010 2.642 -0.932", "H 0.181 4.037 -0.244", "H -2.985 0.069 -0.210", "H -1.737 1.003 -0.381"]}, "run_times": ["search by a learned potential (OrbMol-v2) plus a model of solvation (28 atoms): 574 s on 32 vCPUs (AMD EPYC).", "convergence of saddles, with the descents to their ends, by B3LYP-D4 in C-PCM water, in PySCF, 2 runs (28 atoms): 676 to 1,328 s each on 16 vCPUs (AMD EPYC).", "relaxation of the lowest candidates by B3LYP-D4 in C-PCM water, in PySCF, 4 runs (28 atoms): 87 to 765 s each on 16 vCPUs (AMD EPYC, Intel Xeon).", "vibrations by B3LYP-D4 in C-PCM water, in PySCF, 5 runs (28 atoms): 762 to 1,174 s each on 32 vCPUs (AMD EPYC, Intel Xeon).", "search by a learned potential (OrbMol-v2) plus a model of solvation, 3 runs (11 to 17 atoms): 31 to 298 s each on 16 vCPUs (AMD EPYC).", "relaxation of the lowest candidates by B3LYP-D4 in C-PCM water, in PySCF, 2 runs (15 to 17 atoms): 80 to 110 s each on 8 vCPUs (AMD EPYC).", "vibrations by B3LYP-D4 in C-PCM water, in PySCF, 2 runs (15 to 17 atoms): 257 to 482 s each on 16 vCPUs (AMD EPYC).", "relaxation of the lowest candidates by B3LYP-D4 in C-PCM water, in PySCF, 3 runs (3 to 11 atoms): 17 to 108 s each on 4 vCPUs (AMD EPYC).", "vibrations by B3LYP-D4 in C-PCM water, in PySCF, 3 runs (3 to 11 atoms): 7 to 101 s each on 4 vCPUs (AMD EPYC).", "search by a learned potential (OrbMol-v2) plus a model of solvation, 2 runs (3 to 5 atoms): 10 to 15 s each on 4 vCPUs (AMD EPYC).", "def2-TZVPD single points in PySCF, in four functionals in SMD water, and in ωB97M-V also in C-PCM and a vacuum, 5 runs (28 atoms): 698 to 1,011 s each on 8 vCPUs (AMD EPYC).", "def2-TZVPD single points in PySCF, in four functionals in SMD water, and in ωB97M-V also in C-PCM and a vacuum, 5 runs (3 to 17 atoms): 18 to 311 s each on 4 vCPUs (AMD EPYC)."]}